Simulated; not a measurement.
{"formula": "Pd12SiBi3", "space_group": "P4/mmm", "property": "optical response and colour of a metal", "method": {"name": "r²SCAN", "program": "dft", "known_error": "In our tests on 21 metals, its reflectance near 633 nm missed the measured one by 4 percentage points in the median, but by 19 to 28 in copper, TiN and AuAl₂, and in an earlier test by 38 in VN."}, "notes": ["The spectrum is that of independent particles, without local fields or spin–orbit coupling. The free electrons' damping isn't calculated, but taken as 0.1 eV. The transitions between bands are smeared by 0.1 eV, and their lifetimes, which would smooth peaks and dips, are left out.", "A reflectance is a flat surface's at normal incidence, and the colour is that of its mirror reflection in daylight. They and ε are means over polarisations. The film is free-standing and has that mean ε, and the sunlight is AM1.5G. The sphere is far smaller than the wavelength, and a value for a range is a mean over photon energy.", "The lowest plasmon is taken as the first energy at which ε₁ rises through zero with an ε₂ under 2, or under 5 if that zero is sharp. The strongest peak of energy loss can lie far higher. Over 8 eV ε₁ often grazes zero, so the plasmon can be many eV wide, and another zero could have counted. Its energy hasn't been tested against measurement."], "values": {"unscreened_plasma_energy_of_free_electrons_eV": 3.56, "least_unscreened_plasma_energy_over_polarisations_eV": 3.13, "polarisation_of_plasmon_and_onset": "across c", "lowest_plasmon_eV": 13.63, "interband_onset_eV": null, "reflectance_percent": {"450 nm": 64, "550 nm": 66, "633 nm": 65, "650 nm": 65}, "permittivity_at_633_nm": {"ε1": -5.4, "ε2": 37}, "interband_ε2": {"0.5 eV": 45, "0.75 eV": 27, "1 eV": 26, "1.25 eV": 32, "1.5 eV": 37, "2 eV": 35, "3 eV": 12, "5 eV": 7.4}, "plasmonic_quality_−ε1/ε2_at_633_nm": 0.15, "colour_CIELAB": {"L*": 85, "a*": -1, "b*": 2, "C*": 2}, "sunlight_absorbed_by_an_opaque_piece_percent": 38, "daylight_through_a_10_nm_film_percent": 14, "width_of_hyperbolic_range_eV": 0.0, "absorption_of_a_small_sphere_in_water_um2_per_um3": {"400 to 700 nm": 13, "700 to 1350 nm": 3.4}, "mean_interband_ε2_from_800_to_2500_nm": 31}, "structure": {"cell": {"a": 4.062, "c": 16.017}, "sites": [["Pd", "1a", 0, 0, 0], ["Pd", "1b", 0, 0, 0.5], ["Pd", "2g", 0, 0, 0.2399], ["Pd", "4i", 0, 0.5, 0.1076], ["Pd", "4i", 0, 0.5, 0.3706], ["Si", "1c", 0.5, 0.5, 0], ["Bi", "1d", 0.5, 0.5, 0.5], ["Bi", "2h", 0.5, 0.5, 0.2402]], "relaxed_in": "r²SCAN", "starting_structure": "a calculated one from the Alexandria database"}, "ground_state": {"method": "r²SCAN", "program": "dft", "energy_above_hull_meV_per_atom": 83, "magnetic_order": "none"}, "notes_on_the_results": {"notes": ["The free electrons' plasma energy is 3.56 eV (3.8 across c and 3.1 along c). The plasmon is given for light polarised across c, where the crystal conducts best. That polarisation's ε₁ first rises through zero at 0.84 eV, but with an ε₂ of 30 that is too damped to count as a plasmon. The lowest zero that is sharp, or has little loss, is the plasmon at 13.63 eV.", "Up to 8 eV, the mean ε₂ of the transitions between bands has a local peak of 42 at 1.7 eV. For light polarised across c, the ε₂ of the transitions between bands is already over 1 at 0.3 eV, the lowest energy that is looked at, so no onset is given. A clear window, in which it stays under 1 just above the plasmon, is looked for only where the plasmon lies under 5 eV.", "The absorption of a small sphere of it in water has no strong, clear peak between 0.5 and 5 eV, but rises to 65 μm² per μm³ by 5 eV. The sphere's plasmon needs ε₁ near −3.5 and a small ε₂.", "From 7.46 eV to 7.55 eV, ε₁ is negative for one polarisation and positive for another, and that is the widest of several such stretches. But to count as hyperbolic it has to be larger in size than ε₂ in both, and no such range is 0.05 eV wide. Within that stretch it comes nearest at 7.52 eV, where ε is 0.09 + 3.1i across c and −0.08 + 3.1i along c."]}, "run_times": {"this_property": ["r²SCAN single point with independent-particle optics (16 atoms, 256 k-points, 128-point k-mesh for the optics, 276 bands, k·p interpolation between the k-points): 6.7 min on 4 vCPUs (Intel Xeon)."]}}